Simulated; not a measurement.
{"series": "The transition-metal-rich antiphase boundary on (0 0 1), with the vector 1/3[0 0 1], in C11b conductors", "what_changes": "the conductor", "about": "These values are gathered from the members' own records, and the series may have further members that aren't given here. A pair of members is compared in the methods that have both. The methods disagree on it if two put it in opposite orders, each by more than any stated margin, and it's otherwise too close to tell if one is within that margin. Signs are counted likewise. A percentage is null where the mean size is within the margin. Agreement between methods doesn't show that they're right.", "quantities": [{"quantity": "the specific resistance at 300 K, in fΩ m²", "methods_and_checks": ["Plane-wave DFT, of a sharp fault that r²SCAN relaxed. A resistance is from the Landauer transmission, and leaves out the perfect crystals' ballistic one. We found no usable measurement of the resistance of a boundary or fault in such a compound. On elemental metals' clean boundaries this method missed its lab check, as in earlier studies, since real polycrystals resisted up to several times as much. These energies haven't been compared with measurements."], "members": [{"member": "MoSi2 (C11b), where it slid into another fault, of about [0 -0.5 0.33]", "note": "Its two sides slid by a further 1.6 Å, so its vector is now about [0 -0.5 0.33] in the conventional cell's three vectors, and its values aren't those of the ideal antiphase boundary. In r²SCAN, PBEsol and LAK: a crystal has few channels. ", "r²SCAN": 20.4, "PBEsol": 18.5, "LAK": 23.9}, {"member": "WSi2 (C11b), where it slid into another fault, of about [0 -0.15 0.33]", "note": "Its two sides slid by a further 0.5 Å, so its vector is now about [0 -0.15 0.33] in the conventional cell's three vectors, and its values aren't those of the ideal antiphase boundary. In r²SCAN, PBEsol, LAK and PBEsol+SOC: a crystal has few channels. ", "r²SCAN": 7.73, "PBEsol": 7.59, "LAK": 7.58, "PBEsol+SOC": 8.3}], "agreement": {"margin": 2.0, "all methods": {"on_each_member's_sign": {"agree": 2, "disagree": 0}, "on_each_pair's_order": {"agree": 1, "disagree": 0}}, "PBEsol against r²SCAN": {"on_each_member's_sign": {"agree": 2, "disagree": 0}, "on_each_pair's_order": {"agree": 1, "disagree": 0}, "mean_difference": -1.02, "mean_absolute_difference_as_percent_of_the_mean_size": 7.3, "mean_absolute_difference_in_changes_between_members_as_percent_of_their_mean_size": 13.9}, "LAK against r²SCAN": {"on_each_member's_sign": {"agree": 2, "disagree": 0}, "on_each_pair's_order": {"agree": 1, "disagree": 0}, "mean_difference": 1.67, "mean_absolute_difference_as_percent_of_the_mean_size": 13.0, "mean_absolute_difference_in_changes_between_members_as_percent_of_their_mean_size": 28.8}}}]}